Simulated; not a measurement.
{"formula": "Mn3CAs", "space_group": "Cmcm", "property": "magnetic ground state among collinear orders", "method": {"name": "r²SCAN", "program": "dft", "known_error": "On metals of V to Ni other than oxides and halides in our tests, it told rightly whether a magnet has a net moment or is an antiferromagnet in 82 of 96, made strong magnets' net moments 14% too large on average, and gave moments to 13 of 22 that have no magnetic order. Its competing phases and elements may have used any of our builds. Put on one zero, their energies agreed within 0.13 meV per atom in nine of ten, but about one magnetic run in fifty ended in another state."}, "notes": ["The moments are spins alone, and a site's is that within a sphere whose radius is about 0.4 of its atom's shortest bond.", "A label such as Mn1 counts that element's sites, in the structure's order.", "Plain r²SCAN's moments in the antiferromagnetic metals that we tested were about right where the measured ones are large, but 1 to 2 μB too high where those are about 2 μB or less. Plain r²SCAN also gives moments, small or large, to many metals that have no magnetic order."], "caution": "Some of these results are doubtful; see the notes after them.", "values": {"magnetic_order": "antiferromagnetic", "kind_of_order_is_decided_in_this_method": true, "net_moment_μB_per_formula_unit": 0.0, "site_moments_μB": {"Mn1": [2.79, -2.79], "Mn2": [2.9, -2.9], "As": [0.09, -0.09]}, "list_of_orders": [{"order": "the ground state's order (spins opposed in all of the Mn2–Mn2 pairs at 2.72 Å, none of the Mn1–Mn2 pairs at 2.81 Å, all at 2.85 Å, none of the Mn2–Mn2 pairs at 3.02 Å and half at 3.04 Å)", "energy_meV_per_magnetic_atom": -63}, {"order": "spins opposed in half of the Mn2–Mn2 pairs at 2.72 Å, 1/4 of the Mn1–Mn2 pairs at 2.81 Å, 3/4 at 2.85 Å, half of the Mn2–Mn2 pairs at 3.02 Å and 1/4 at 3.04 Å", "energy_meV_per_magnetic_atom": -8.0}, {"order": "parallel spins", "energy_meV_per_magnetic_atom": 0}]}, "structure": {"cell": {"a": 3.133, "b": 10.38, "c": 7.592}, "sites": [["Mn", "4c", 0, 0.0488, 0.25], ["Mn", "8f", 0, 0.375, 0.0494], ["C", "4a", 0, 0, 0], ["As", "4c", 0, 0.7472, 0.25]], "relaxed_in": "r²SCAN", "starting_structure": "a calculated one from the Open Quantum Materials Database"}, "ground_state": {"method": "r²SCAN", "program": "dft", "energy_above_hull_meV_per_atom": 61}, "notes_on_the_results": {"notes": ["By their coarse meshes of k-points, the list's energies can be several meV off.", "Spins are opposed in all of the Mn2–Mn2 pairs at 2.70 Å and in none of the Mn1–Mn2 pairs at 2.83 Å.", "This is the lowest state found from 31 collinear starts. The list's distances and energies, per Mn, are from rougher runs with fewer k-points, on the structure relaxed from parallel spins. With the two compared states relaxed and with the full k-points, this state lies 81 meV per Mn below parallel spins. The list leaves out further states, from +1.2 up."]}}